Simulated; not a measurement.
{"formula": "BaFeO4", "space_group": "Pnma", "property": "electric field gradients and quadrupole couplings", "method": {"name": "r²SCAN+U (U = 2.5 eV on Fe)", "program": "dft", "known_error": "In our tests on 74 crystals, none a known magnet or with a U, 83 quadrupole couplings lay typically 10% from the measured ones, but small ones can be far off, and in four salts with nearly degenerate d orbitals Fe's Mössbauer splittings were mostly 1.6 to 3 times too large."}, "notes": ["The gradients are for atoms at rest. Vzz is the tensor's principal value of largest size. A coupling is the size of eQVzz/h, for the isotope's tabulated quadrupole moment Q (Stone, IAEA, INDC(NDS)-0833, 2021). A site's number counts its element's sites in the structure's order.", "The gradients are those of the magnetic state, whose order, uneven filling of the orbitals or slight distortion can give a site a gradient or an asymmetry that the structure's symmetry forbids. Where it makes a site's atoms differ, the largest is given. An NQR line leaves out the hyperfine field of that order, which would split it.", "The remaining notes are on the crystal's structure and ground state.", "In our tests on oxides, the gap in r²SCAN with a U missed measured ones by 0.5 eV on average, and was about as often too wide as too narrow.", "r²SCAN+U can choose the wrong magnetic order, or give one to a crystal that really has none."], "caution": "The crystal's structure or ground state is in some doubt; see the notes after the results.", "values": {"sites": {"Ba": {"Vzz_1e21_V_per_m2": -7.35, "asymmetry": 0.74, "isotope": "137Ba", "quadrupole_coupling_size_MHz": 42.0, "highest_NQR_line_MHz": 22.8}, "Fe": {"Vzz_1e21_V_per_m2": 0.87, "asymmetry": 0.06}, "O1": {"Vzz_1e21_V_per_m2": 10.6, "asymmetry": 0.0, "Vzz_axis": "towards a neighbouring Fe", "isotope": "17O", "quadrupole_coupling_size_MHz": 6.53, "highest_NQR_line_MHz": 1.96}, "O2": {"Vzz_1e21_V_per_m2": 9.97, "asymmetry": 0.03, "Vzz_axis": "towards a neighbouring Fe", "isotope": "17O", "quadrupole_coupling_size_MHz": 6.17, "highest_NQR_line_MHz": 1.85}, "O3": {"Vzz_1e21_V_per_m2": 11.5, "asymmetry": 0.02, "Vzz_axis": "towards a neighbouring Fe", "isotope": "17O", "quadrupole_coupling_size_MHz": 7.09, "highest_NQR_line_MHz": 2.13}}}, "structure": {"cell": {"a": 9.108, "b": 5.465, "c": 7.318}, "sites": [["Ba", "4c", 0.1822, 0.25, 0.1566], ["Fe", "4c", 0.0626, 0.25, 0.6929], ["O", "4c", 0.1933, 0.25, 0.54], ["O", "4c", 0.3971, 0.25, 0.89], ["O", "8d", 0.0843, 0.0079, 0.8244]], "relaxed_in": "r²SCAN+U (U = 2.5 eV on Fe)", "starting_structure": "a calculated one from the Materials Project"}, "ground_state": {"method": "r²SCAN+U", "program": "dft", "energy_above_hull_meV_per_atom": 122, "magnetic_order": "antiferromagnetic"}, "notes_on_the_results": {"notes": ["By Löwdin's projections, O1's p orbital along the axis of Vzz holds 1.38 electrons, and the two across it 1.69 each on average; O2's p orbital along the axis of Vzz holds 1.39 electrons, and the two across it 1.69 each on average; O3's p orbital along the axis of Vzz holds 1.37 electrons, and the two across it 1.70 each on average. These counts move charge from anions to cations, so they compare only between sites with like neighbours, and to about 0.03 electron. In our tests such counts followed large changes of a gradient, but not always those of about 10%.", "The remaining notes are on the crystal's structure and ground state.", "The electrons with a U may settle in several states, and this is the lowest that a search found in this cell."]}, "run_times": {"this_property": ["r²SCAN+U single point with electric field gradients (24 atoms, 120 k-points, spin-polarised): 91 s on 16 vCPUs (Intel Xeon).", "r²SCAN+U single point (24 atoms, 120 k-points, spin-polarised): 68 s on 16 vCPUs (Intel Xeon).", "Together these used 42 vCPU-minutes."]}}